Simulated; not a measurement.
{"formula": "Ba4AuI2Cl", "space_group": "P2/m", "property": "electric field gradients and quadrupole couplings", "method": {"name": "r²SCAN+rVV10", "program": "dft", "known_error": "In our tests on 74 crystals, 83 quadrupole couplings of various elements lay typically 10% from the measured ones, and within 25% four times in five, though small ones can be far off."}, "notes": ["The gradients are for atoms at rest. Vzz is the tensor's principal value of largest size. A coupling is the size of eQVzz/h, for the isotope's tabulated quadrupole moment Q (Stone, IAEA, INDC(NDS)-0833, 2021). A site's number counts its element's sites in the structure's order. The gradients are calculated with harder PAW data than usual, which can change the gradients at elements other than Au by about a tenth.", "Spin–orbit coupling is left out, which can move the gradients at and beside Au and I. In our tests it moved some heavy elements' by next to nothing, and Bi's in Bi₂Se₃ by over half."], "caution": "Some of these results are doubtful; see the notes after them.", "values": {"sites": {"Ba1": {"Vzz_1e21_V_per_m2": -8.01, "asymmetry": 0.41, "isotope": "137Ba", "quadrupole_coupling_size_MHz": 45.7, "highest_NQR_line_MHz": 23.5}, "Ba2": {"Vzz_1e21_V_per_m2": 2.86, "asymmetry": 0.98, "isotope": "137Ba", "quadrupole_coupling_size_MHz": 16.3, "highest_NQR_line_MHz": 9.37}, "I1": {"Vzz_1e21_V_per_m2": 4.85, "asymmetry": 0.04, "isotope": "127I", "quadrupole_coupling_size_MHz": 80.8, "highest_NQR_line_MHz": 24.2}, "I2": {"Vzz_1e21_V_per_m2": 4.66, "asymmetry": 0.62, "isotope": "127I", "quadrupole_coupling_size_MHz": 77.5, "highest_NQR_line_MHz": 21.8}, "Cl": {"Vzz_1e21_V_per_m2": -1.42, "asymmetry": 0.33, "isotope": "35Cl", "quadrupole_coupling_size_MHz": 2.81, "highest_NQR_line_MHz": 1.43}}}, "structure": {"cell": {"a": 8.163, "b": 4.562, "c": 8.831, "beta": 108.4}, "sites": [["Ba", "2m", 0.2653, 0, 0.7783], ["Ba", "2n", 0.2265, 0.5, 0.2109], ["Au", "1a", 0, 0, 0], ["I", "1f", 0, 0.5, 0.5], ["I", "1g", 0.5, 0, 0.5], ["Cl", "1e", 0.5, 0.5, 0]], "relaxed_in": "r²SCAN+rVV10", "starting_structure": "a calculated one from the Alexandria database"}, "ground_state": {"method": "r²SCAN+rVV10", "program": "dft", "energy_above_hull_meV_per_atom": 50, "magnetic_order": "none"}, "notes_on_the_results": {"notes": ["By Löwdin's projections, Au's d orbitals hold 9.64 electrons, and dxy + dx²−y² − (dxz + dyz)/2 − dz² is −0.01, with z along the axis of Vzz. These counts move charge from anions to cations, so they compare only between sites with like neighbours, and to about 0.03 electron. A positive imbalance makes Vzz more positive, but uneven p orbitals, which aren't counted, often outweigh it.", "At Ba1, Ba2, I1, I2 and Cl, a coarser mesh of k-points may change the gradient by up to a quarter, or by 0.04 × 10²¹ V/m² where it is small.", "Where the asymmetry is near 1, Vzz's sign and axis say little."]}, "run_times": {"this_property": ["r²SCAN+rVV10 single point with electric field gradients, 2 runs (8 atoms, 800 eV cutoff): 71 s (616 k-points) and 2.7 min (1,260 k-points) on 16 vCPUs (Intel Xeon).", "r²SCAN+rVV10 single point (8 atoms, 288 k-points): 10 s on 16 vCPUs (AMD EPYC).", "Together these used 65 vCPU-minutes."]}}